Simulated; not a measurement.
{"formula": "Li6Ho(BO3)3", "space_group": "P2_1/c", "property": "point defect", "of": {"defect": "Li on Ho's site"}, "method": {"name": "r²SCAN supercell at one k-point, searched from several starting structures in PBEsol, corrected for its size, and set against HSE06's band edges", "program": "VASP 6.6.1, with our DFT code for the band edges and the permittivity, and pydefect 0.10.1 for the correction", "known_error": "This sort of defect wasn't checked systematically, but donors' levels deeper than 0.1 eV were 0.4 eV from measured ones on average, and anion vacancies' 0.6 eV, and localised holes were up to 0.8 eV too deep; formation energies were 0.5 eV off for Schottky and Frenkel pairs, nearly all in halides, and a like calculation of neutral oxygen vacancies was 0.8 eV off."}, "notes": ["Charges from +2 to −2 were calculated, in a supercell of 228 atoms whose images lie 10.9 Å apart. There, at one mean-value k-point, away from Γ, VASP relaxed 16 defect structures with PBEsol, and then, with r²SCAN, the best at each charge that the defect held. A relaxation stops, often at its first step in the second functional, once it is predicted to gain under 4 meV more in the first or 8 meV in the second, and that gain is counted. One that runs out of steps may have up to 50 meV left. The size correction (after Kumagai and Oba) uses a static permittivity of 6.9 to 9.0 by axis.", "Aligned by the mean electrostatic potential, HSE06's valence-band top lies 0.84 eV below r²SCAN's, and its conduction-band bottom 0.33 eV above r²SCAN's, whose gap is 5.42 eV with the supercell's settings. The 4f electrons of Ho are held in the core, so any band edge, level or trapping that they would bring is left out. Unless it is said below, a deep level stays put while those edges move, so its depth changes by that edge's shift.", "The remaining notes are on the crystal's structure and ground state.", "Ho is calculated as trivalent, with its 4f electrons held in the core, so their moment and levels are left out. Its PAW file is pslibrary's, regenerated with an added f projector that was set by agreement with VASP.", "The gap in r²SCAN is usually too narrow, but the 4f levels that are left out, above all Pr's and Tb's, can really lie inside a wide gap, and make the real one narrower still."], "caution": "Some of these results are doubtful; see the notes after them.", "values": {"host_band_gap_eV": 6.59, "stable_charges": [0, -1, -2], "further_charges_may_be_stable": true, "transition_levels": [{"charges": "0/-1", "above_valence_band_eV": null, "below_conduction_band_eV": null}, {"charges": "-1/-2", "above_valence_band_eV": 2.6, "below_conduction_band_eV": 3.99, "kind": "hole localised at the defect"}], "formation_energy_with_fermi_level_at_valence_band_top_eV": {"0": null, "-1": 4.29, "-2": 6.89}, "formation_energy_with_fermi_level_in_mid_gap_eV": 0.3, "growth_for_these_energies": {"favours_the_defect": "most", "chemical_potentials_from_elements_at_0_K_eV": {"Li": -2.8, "Ho": -8.51}, "in_equilibrium_with": ["O₂ gas at 1000 K and 1 bar", "solid HoBO₃ from the Materials Project", "solid LiBO₂ from the Materials Project"]}, "opposite_growth": {"chemical_potentials_from_elements_at_0_K_eV": {"Li": -0.89, "Ho": -2.8}, "in_equilibrium_with": ["solid HoBO₃ from the Materials Project", "solid Li₃BO₃ from the Materials Project", "solid HoB₄ from the Materials Project", "solid Ho₂O₃ from the Materials Project"], "adds_to_formation_energy_eV": 3.81}, "unpaired_electrons_outside_4f_shells": {"-1": 1, "-2": 0}, "capture_of_a_carrier": {"charge_before": -1, "captures": "electron", "zero_phonon_line_eV": 3.99, "relaxation_energy_eV": 1.38, "mean_phonon_energy_meV": 93, "huang_rhys_factor": 14.9, "classical_barrier_to_nonradiative_capture_eV": 1.22, "emission_peak_if_radiative_eV": 2.6, "emission_width_at_300_K_eV": 0.87}}, "structure": {"cell": {"a": 7.144, "b": 16.285, "c": 6.611, "beta": 105.28}, "sites": [["Li", "4e", 0.0459, 0.03, 0.1705], ["Li", "4e", 0.0609, 0.7049, 0.0457], ["Li", "4e", 0.1936, 0.5347, 0.0557], ["Li", "4e", 0.2154, 0.2058, 0.8657], ["Li", "4e", 0.3643, 0.0531, 0.9166], ["Li", "4e", 0.4291, 0.0037, 0.3236], ["Ho", "4e", 0.4194, 0.6903, 0.8475], ["B", "4e", 0.0599, 0.6155, 0.6892], ["B", "4e", 0.2147, 0.1213, 0.5001], ["B", "4e", 0.4145, 0.6354, 0.3381], ["O", "4e", 0.0363, 0.0884, 0.4141], ["O", "4e", 0.0782, 0.6987, 0.7292], ["O", "4e", 0.1076, 0.0788, 0.9241], ["O", "4e", 0.2237, 0.5685, 0.7711], ["O", "4e", 0.2409, 0.2032, 0.5581], ["O", "4e", 0.3526, 0.6854, 0.1648], ["O", "4e", 0.3818, 0.0744, 0.5401], ["O", "4e", 0.4104, 0.5525, 0.3238], ["O", "4e", 0.491, 0.674, 0.5289]], "relaxed_in": "r²SCAN", "starting_structure": "a measured one from the Crystallography Open Database"}, "ground_state": {"method": "r²SCAN", "program": "our DFT code", "energy_above_hull_meV_per_atom": 2, "magnetic_order_without_4f_moments": "none"}, "notes_on_the_results": {"notes": ["The level (0/−1) isn't given: a further hole may well be held like the one before it, but this method can't show how deeply. At the level (−1/−2) the hole is localised on a single O (one with 1 B and 3 Li neighbours). Its energy is taken from the orbital that it empties, in the distorted cell with that orbital filled, since r²SCAN would spread it out, and moves with the valence-band top from r²SCAN to HSE06. It isn't known whether the defect can turn positive.", "At a charge of −2, it has 6 O at 2.07 to 2.60 Å, where Ho had 8 O at 2.27 to 2.50 Å (of which 2 O are now 2.69 to 2.83 Å away), and lies 0.3 Å off the site. At a charge of −1 the defect has the localised hole. 68% of its orbital is on one O, with 25% in all on two more O nearby. The first O's bond to B, of 1.36 Å, lengthens by 0.02 Å, and its 3 bonds to Li, of 1.88 to 1.98 Å, lengthen by between 0.13 and 0.25 Å. Farther out, one Li at 2.53 Å moves most, by 0.39 Å outwards.", "These energies put the crystal 2 meV per atom above its competing phases of other formulas, which is within the functional's error, so it is taken as level with them, which narrows the chemical potentials' range or fixes them.", "At a charge of −1 the defect can capture an electron from the conduction-band bottom, which frees 3.99 eV. The atoms then move, by 2.3 amu^½ Å in mass-weighted distance, and give 1.38 eV to phonons, so the emission peaks at 2.60 eV. Of that relaxation, 0.35 eV is the correction for the cell's size, mostly for the ions' polarisation beyond it. The motion and its forces are only those within the cell. By the forces that set off that motion, the phonons' mean energy is 93 meV, and so the Huang–Rhys factor is 15. That makes the band 0.84 eV wide at half its height in the cold, and 0.87 eV at 300 K. The two states' parabolas cross 1.2 eV up, which is the classical barrier to capture without light. Any error in HSE06's gap passes into these energies. Stiff modes rule the phonons' mean energy, so the Huang–Rhys factor is a lower bound. The electron is taken from its band's edge, though by this method it first traps itself in this crystal, by 0.85 eV, which would lower the zero-phonon line by as much. In our tests in GaN, this method's emission peaks were 0.15 to 0.9 eV too low.", "These further numbers aren't settled. States at a charge of +1 and 0 aren't counted, since this method can't put a further, loosely held hole on the same footing as the trapped first one. If they are counted, then by r²SCAN's own states, at +1, 0, −1 and −2, without the trapped one, (+1/0) lies 0.71 eV above the valence-band top, and (0/−1) lies 1.12 eV above the valence-band top.", "By this method a hole also traps itself in the perfect crystal, by 0.93 eV, so no more than the rest of its depth binds it to the defect.", "These numbers aren't settled, and are only for information. With the Fermi level at the valence-band top, the formation energy came out at 4.04 eV or less at a charge of 0. A bound isn't a run's energy, but that of the next charge with a weakly bound carrier added.", "O₂ is taken as no richer than at 1000 K and 1 bar, and all else is at 0 K. With the Fermi level less than 3.14 eV below the conduction-band bottom its energy is below zero, so it would form until it had pushed the Fermi level back.", "Only the nearest neighbours are listed, so longer bonds may be left out. HSE06 often makes so wide a gap too narrow, by a few tenths of an eV or, in the widest, by over 2 eV, so levels may lie further from one edge or both than is given, and one just inside the true gap may be missed. The edges' error also passes into the formation energies of charged states, and of those with a shallow or localised carrier."]}, "run_times": {"this_property": ["Our DFT code, r²SCAN single point (76 atoms, 16 k-points): 13 s on 16 vCPUs (AMD EPYC).", "Our DFT code, HSE06 single point (76 atoms, 10 k-points): 3.0 min on 32 vCPUs (AMD EPYC).", "Our DFT code, r²SCAN single point with band energies (76 atoms, 24 k-points, bands at 4 k-points): 19 s on 16 vCPUs (AMD EPYC).", "Our DFT code, r²SCAN DFPT Γ-point phonons, permittivity and Born charges with their ground state (76 atoms, 16 k-points): 1.8 h on 16 vCPUs (AMD EPYC).", "pydefect, finite-size charge corrections, 24 runs: 3 to 10 s each on 4 vCPUs, summing to 2.1 min.", "Its runs, timed or not, include those on the perfect crystal, and any on an element, but not those behind its hull of competing phases."]}}